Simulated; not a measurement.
{"material": "MoPt2", "space_group": "Immm (71)", "method": "Plane-wave PAW DFT in our DFT code, on a perfect, fully ordered crystal, which may really be disordered, or stable only at another pressure or temperature. The main method, r²SCAN, relaxed it at 0 K within its space group, and searched its primitive cell for a lower electronic or magnetic state. Its Fermi surface is in r²SCAN, PBEsol, LAK (the meta-GGA of Lebeda, Aschebrock and Kümmel), HSE06 and r²SCAN with spin–orbit coupling, all from that structure and any moments, with no further search. Spin–orbit coupling is left out unless it's named. The interpolated bands were cut into sheets at a row of energies, for a thermal mean at 295 K, and Chambers's formula was summed over the electrons' semiclassical orbits on them, without magnetic breakdown. Except in any section on phonons, the scattering isn't calculated. Every state is assumed to have either the same mean free path λ or the same relaxation time, whose size then cancels from the weak-field Hall coefficient.", "definitions": "The Hall tensor R is that of E = (R B) × J, and is negative for electrons. Its mean is a third of its trace. The Hall density is 1/|eR|, from that mean, and counts the carriers only for a single round pocket. ρλ is the resistivity times an equal path, and its mean is that of the mean conductivity. The Hall mobility is the size of the mean R over the mean resistivity, so in an anisotropic metal it mixes directions. It's left out where the anisotropy is extreme, or puts it above the mobility for every choice of axes. The ballistic conductance is per area of the named plane. x lies along a, y in the plane of a and b, and z at right angles to both.", "tests": "Our tests, as shares of a Hall tensor's largest component (or of 0.5e-10 m³/C, if that is more), for assumed scattering: in the main method, finer meshes and sheets moved about 4,000 metals' tensors at 0 K by a median 0.3%, about one in 100 by over 10%, and the worst by 56%. Our own sum over the triangles stands in for the orbits where the usual sheets failed, where ρλ differs over tenfold between directions, or where the tensors at 0 and 295 K lie very far apart. In PBEsol, VASP with BoltzTraP2 repeated 131 cells of up to 8 atoms within a median 2.5% for equal paths and 5% for equal times, though a tenth were over about 20% off, and the worst 73%. The finer settings moved the mean transverse magnetoresistance at 100 T nm by a median 0.3% of itself and up to 20%, where it's over 0.001%. HSE06's k-mesh is twice as coarse as the others', and neither it nor the phonons' meshes were tested.", "lab_check": "Our Hall coefficients missed their lab check, which was fixed beforehand for equal paths. In 15 nonmagnetic compounds at room temperature, two of them silicides and none an aluminide, the main method's differed from the measured ones by a median 59%, with one sign wrong, and 5 of 14 elements' signs were wrong too. For equal times the compounds' differed by 57%, with no sign wrong. With the phonons' own scattering they differed by 39%, with no sign wrong, in the 14 that gave a value. Most of the measurements are of films or were read off figures, and three doubtful ones were left out. Other studies of three of our worst misses, which we looked for only afterwards, differ from those used by up to tenfold and lie nearer to ours, so these figures may overstate our errors up to twofold.", "series": ["The Mo–Pt system: Hall coefficients", "Crystals in Immm with 2 Pt and 1 X in the primitive cell: Hall coefficients"], "doubts": ["Some of these results are doubtful; see the notes after them."], "with_the_phonons'_scattering": {"method": "The linearised Boltzmann equation was solved at 295 K, at each functional's own 0 K lattice and without spin–orbit coupling, with harmonic phonons and their couplings from density-functional perturbation theory. It leaves out thermal expansion, anharmonicity, defects and all other scattering. The mean free path is ρλ over the resistivity, averaged over three axes.", "by_method": {"PBEsol": {"Hall_coefficient_1e-10_m3_C": {"field along a": 3.17, "field along b": 2.05, "field along c": 3.55, "mean": 2.92}, "resistivity_uohm_cm": {"along a": 8.66, "along b": 16.6, "along c": 24.2, "mean": 13.8}, "mean_free_path_nm": 6.06, "Hall_mobility_cm2_V_s": 21.0, "cell_lengths_A": [2.746, 3.932, 8.263]}}, "no_result": {"r²SCAN": "Its harmonic phonons have imaginary modes, of up to 11i meV, beside which the scattering has no converged value.", "RPBE": "Its harmonic phonons have imaginary modes, of up to 6.1i meV, beside which the scattering has no converged value."}, "the_resistivity's_lab_check": "This method missed its lab check. At room temperature the main method differed from the measured phonon-limited resistivities of 10 compounds by a factor of 1.6 on average (7 too low). Studies of one compound can differ by 70%. It differed from 16 less certain values, most of which include defects' resistance, by a factor of 1.9 on average (15 too low)."}, "Hall_coefficient_at_295_K_for_assumed_scattering_1e-10_m3_C": {"r²SCAN": {"equal_mean_free_paths": {"field along a": 1.66, "field along b": 0.174, "field along c": 1.32, "mean": 1.05}, "equal_relaxation_times": {"field along a": 4.08, "field along b": 0.895, "field along c": 1.81, "mean": 2.26}}, "PBEsol": {"equal_mean_free_paths": {"field along a": 1.75, "field along b": 0.326, "field along c": 1.38, "mean": 1.15}, "equal_relaxation_times": {"field along a": 4.07, "field along b": 0.978, "field along c": 1.84, "mean": 2.3}}, "LAK": {"equal_mean_free_paths": {"field along a": 1.51, "field along b": 0.072, "field along c": 1.3, "mean": 0.961}, "equal_relaxation_times": {"field along a": 4.11, "field along b": 0.849, "field along c": 1.8, "mean": 2.25}}, "HSE06": {"equal_mean_free_paths": {"field along a": 1.45, "field along b": 0.067, "field along c": 1.3, "mean": 0.938}, "equal_relaxation_times": {"field along a": 4.02, "field along b": 0.834, "field along c": 1.71, "mean": 2.19}}, "r²SCAN with spin–orbit coupling": {"equal_mean_free_paths": {"field along a": 1.52, "field along b": 0.625, "field along c": 1.26, "mean": 1.14}, "equal_relaxation_times": {"field along a": 3.67, "field along b": 0.654, "field along c": 1.34, "mean": 1.89}}}, "its_mean_for_equal_paths": {"sign": "All 5 methods with a value have it positive, though they share that assumption.", "range_across_methods_1e-10_m3_C": 0.212, "as_percent_of_their_mean_size": 20.0}, "from_that_mean": {"r²SCAN": {"sign": "as of holes", "Hall_density_1e22_per_cm3": 5.94, "Hall_density_per_atom": 0.897, "Hall_mobility_for_each_nm_of_path_cm2_V_s": 1.25}, "PBEsol": {"sign": "as of holes", "Hall_density_1e22_per_cm3": 5.41, "Hall_density_per_atom": 0.818, "Hall_mobility_for_each_nm_of_path_cm2_V_s": 1.38}, "LAK": {"sign": "as of holes", "Hall_density_1e22_per_cm3": 6.5, "Hall_density_per_atom": 0.982, "Hall_mobility_for_each_nm_of_path_cm2_V_s": 1.14}, "HSE06": {"sign": "as of holes", "Hall_density_1e22_per_cm3": 6.66, "Hall_density_per_atom": 1.01, "Hall_mobility_for_each_nm_of_path_cm2_V_s": 1.09}, "r²SCAN with spin–orbit coupling": {"sign": "as of holes", "Hall_density_1e22_per_cm3": 5.5, "Hall_density_per_atom": 0.831, "Hall_mobility_for_each_nm_of_path_cm2_V_s": 1.27}}, "by_band_in_r²SCAN_for_equal_paths": {"about": "The bands near the Fermi level, upwards in energy, but for those with next to no part. Two that a screw axis sticks together on a face of the zone count as one.", "bands": [{"percent_of_the_conductivity": 5.3, "part_of_the_mean_Hall_coefficient_1e-10_m3_C": 0.459}, {"percent_of_the_conductivity": 15.8, "part_of_the_mean_Hall_coefficient_1e-10_m3_C": 0.29}, {"percent_of_the_conductivity": 39.4, "part_of_the_mean_Hall_coefficient_1e-10_m3_C": 0.391}, {"percent_of_the_conductivity": 39.6, "part_of_the_mean_Hall_coefficient_1e-10_m3_C": -0.088}]}, "magnetoresistance": {"about": "The rise of the resistivity in a field, in % and to no finer than 0.001, for equal paths. It depends only on the field times the path. A mean is over fields and currents along x, y and z. These values have no lab check.", "transverse_mean": {"r²SCAN": {"100 T nm": 0.81, "1000 T nm": 26.0}, "PBEsol": {"100 T nm": 0.87, "1000 T nm": 28.0}, "LAK": {"100 T nm": 0.76, "1000 T nm": 25.0}, "HSE06": {"100 T nm": 0.65, "1000 T nm": 25.0}, "r²SCAN with spin–orbit coupling": {"100 T nm": 0.59, "1000 T nm": 25.0}}, "longitudinal_mean": {"r²SCAN": {"100 T nm": 0.39, "1000 T nm": 14.0}, "PBEsol": {"100 T nm": 0.41, "1000 T nm": 14.0}, "LAK": {"100 T nm": 0.36, "1000 T nm": 13.0}, "HSE06": {"100 T nm": 0.38, "1000 T nm": 13.0}, "r²SCAN with spin–orbit coupling": {"100 T nm": 0.34, "1000 T nm": 13.0}}, "in_r²SCAN_at_100_T_nm": {"field along x": {"current along x": 0.14, "current along y": 0.5, "current along z": 0.88}, "field along y": {"current along x": 0.54, "current along y": 0.38, "current along z": 1.2}, "field along z": {"current along x": 0.5, "current along y": 1.2, "current along z": 0.65}}}, "Fermi_surface": {"r²SCAN": {"rho_lambda_1e-16_ohm_m2": {"along a": 5.05, "along b": 10.7, "along c": 15.1, "mean": 8.4}, "mean_speed_1e5_m_s": 6.33, "ballistic_conductance_1e15_S_m2": {"(001)": 0.611, "(100)": 1.23, "(010)": 0.762, "(110)": 1.09, "(101)": 1.19, "(011)": 0.733, "(111)": 1.07}}, "PBEsol": {"rho_lambda_1e-16_ohm_m2": {"along a": 5.03, "along b": 10.8, "along c": 14.9, "mean": 8.36}, "mean_speed_1e5_m_s": 6.07, "ballistic_conductance_1e15_S_m2": {"(001)": 0.618, "(100)": 1.24, "(010)": 0.762, "(110)": 1.1, "(101)": 1.19, "(011)": 0.734, "(111)": 1.07}}, "LAK": {"rho_lambda_1e-16_ohm_m2": {"along a": 5.06, "along b": 11.0, "along c": 15.2, "mean": 8.45}, "mean_speed_1e5_m_s": 6.44, "ballistic_conductance_1e15_S_m2": {"(001)": 0.603, "(100)": 1.22, "(010)": 0.751, "(110)": 1.08, "(101)": 1.18, "(011)": 0.721, "(111)": 1.06}}, "HSE06": {"rho_lambda_1e-16_ohm_m2": {"along a": 5.13, "along b": 10.7, "along c": 16.6, "mean": 8.61}, "mean_speed_1e5_m_s": 7.35, "ballistic_conductance_1e15_S_m2": {"(001)": 0.57, "(100)": 1.2, "(010)": 0.76, "(110)": 1.07, "(101)": 1.16, "(011)": 0.722, "(111)": 1.05}}, "r²SCAN with spin–orbit coupling": {"rho_lambda_1e-16_ohm_m2": {"along a": 5.22, "along b": 11.6, "along c": 17.6, "mean": 8.96}, "mean_speed_1e5_m_s": 5.87, "ballistic_conductance_1e15_S_m2": {"(001)": 0.537, "(100)": 1.18, "(010)": 0.715, "(110)": 1.04, "(101)": 1.14, "(011)": 0.683, "(111)": 1.01}}}, "at_0_K": {"Hall_coefficient_1e-10_m3_C": {"r²SCAN": {"equal_mean_free_paths": {"field along a": 1.64, "field along b": 0.139, "field along c": 1.3, "mean": 1.03}, "equal_relaxation_times": {"field along a": 4.06, "field along b": 0.909, "field along c": 1.81, "mean": 2.26}}}, "largest_change_of_a_component_with_finer_meshes_and_sheets_in_r²SCAN": {"equal_mean_free_paths": {"1e-10_m3_C": 0.004, "percent_of_the_largest_component": 0.2}, "equal_relaxation_times": {"1e-10_m3_C": 0.008, "percent_of_the_largest_component": 0.2}}}, "copper_calculated_likewise": {"Hall_coefficient_at_295_K_1e-10_m3_C": {"with_the_phonons'_scattering": {"r²SCAN": -0.399, "PBEsol": -0.389, "RPBE": -0.477}, "equal_mean_free_paths": {"r²SCAN": -0.357, "PBEsol": -0.358, "LAK": -0.35, "HSE06": -0.375}, "equal_relaxation_times": {"r²SCAN": -0.452, "PBEsol": -0.453, "LAK": -0.444, "HSE06": -0.472}}, "transverse_magnetoresistance_at_100_T_nm_percent": {"r²SCAN": 0.027, "PBEsol": 0.027, "LAK": 0.027, "HSE06": 0.028}}, "structure_in_r²SCAN": {"conventional_cell": {"lengths_A": [2.76, 3.9544, 8.3083], "angles_deg": [90.0, 90.0, 90.0]}, "primitive_vectors_A": [[-1.38, 1.9772, 4.1542], [1.38, -1.9772, 4.1542], [1.38, 1.9772, -4.1542]], "fractional_sites": [["Mo", 0.0, 0.0, 0.0], ["Pt", 0.3367, 0.3367, 0.0], ["Pt", 0.6633, 0.6633, 0.0]]}, "notes_on_the_results": {"doubts": ["In HSE06 the program warned of a possible lower state, with a gap or unpaired spins, though true metals can get that warning too. None was searched for.", "Its lattice has imaginary harmonic phonons at 295 K in r²SCAN and RPBE, of up to 11i meV. Whether the real crystal keeps this structure wasn't calculated.", "In r²SCAN its ρλ differs 3-fold between directions, so a polycrystal's Hall coefficient can lie far from this mean."]}, "run_times": ["r²SCAN relaxation of the crystal, with a search for lower electronic states, in our DFT code (3 atoms): 952 s on 32 vCPUs (Intel Xeon).", "r²SCAN Fermi sheets at 295 K, with their orbits in a magnetic field, in our DFT code (3 atoms): 585 s on 16 vCPUs (AMD EPYC 9755).", "r²SCAN Fermi sheets at 0 K, with their orbits in a magnetic field, in our DFT code, 2 runs (3 atoms): 75 to 224 s each on 16 vCPUs (AMD EPYC 9755).", "PBEsol Fermi sheets at 295 K, with their orbits in a magnetic field, in our DFT code (3 atoms): 299 s on 16 vCPUs (AMD EPYC 9755).", "LAK Fermi sheets at 295 K, with their orbits in a magnetic field, in our DFT code (3 atoms): 278 s on 16 vCPUs (AMD EPYC 9755).", "HSE06 Fermi sheets at 295 K, with their orbits in a magnetic field, in our DFT code (3 atoms): 117 s on 16 vCPUs (AMD EPYC 9R45).", "r²SCAN with spin–orbit coupling Fermi sheets at 295 K, with their orbits in a magnetic field, in our DFT code (3 atoms): 93 s on 16 vCPUs (AMD EPYC 9R45).", "r²SCAN phonons and their Hall coefficient, in our DFT code (3 atoms): 5,383 s on 32 vCPUs (AMD EPYC 9755).", "PBEsol relaxation of the crystal, with a search for lower electronic states, in our DFT code (3 atoms): 328 s on 32 vCPUs (Intel Xeon).", "PBEsol phonons and their Hall coefficient, in our DFT code (3 atoms): 1,620 s on 32 vCPUs (Intel Xeon).", "RPBE relaxation of the crystal, with a search for lower electronic states, in our DFT code (3 atoms): 221 s on 32 vCPUs (AMD EPYC).", "RPBE phonons and their Hall coefficient, in our DFT code (3 atoms): 2,910 s on 32 vCPUs (Intel Xeon)."]}